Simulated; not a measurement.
{"formula": "FeNi3", "space_group": "Pm-3m", "property": "the elastic constants, and the bulk, shear and Young's moduli, in a hybrid", "method": {"name": "small strains in a hybrid, starting from the crystal as relaxed in r²SCANh", "program": "dft", "run_in": "r²SCANh", "in_general": "The crystal is strained slightly along each independent direction, in the hybrid that relaxed it and its own magnetic order. Each cell's atoms are relaxed on a coarse k-mesh, and r²SCAN's change of stress on a fine one corrects for that, except in a magnetic or correlated insulator, or where a strain nearly closes r²SCAN's gap. The moduli are Hill's means at 0 K. The DFT code relaxes the crystal and each strained cell's atoms, and gives the stresses. Our own scripts combine them and fit the constants."}, "caution": "Some of these results are doubtful; see the notes after them.", "structure": {"cell": {"a": 3.527}, "sites": [["Fe", "1a", 0, 0, 0], ["Ni", "3c", 0, 0.5, 0.5]], "relaxed_in": "r²SCANh", "starting_structure": "a measured one from the Crystallography Open Database"}, "values": {"bulk_modulus_in_GPa": 196, "shear_modulus_in_GPa": 103, "Young's_modulus_in_GPa": 264}, "notes_on_the_results": {"notes": ["The DFT code strained the relaxed crystal in r²SCANh. Its largest moment is 3.45 μB. Its stresses are corrected for a coarse k-mesh by runs of r²SCAN. r²SCAN has next to no gap there, so that correction is rough. With unscreened exchange a metal's shear constants may be further off. HSE06 is poor for d metals. In a magnetic alloy or element, r²SCANh has several states of the d orbitals, and one of lower symmetry may lie below this one. In our tests in HSE06 one did in four of eight such metals, by 0.04 to 0.21 eV per atom.", "Elastic constants in GPa (atoms relaxed under strains of about 2%): C₁₁ = 280, C₁₂ = 154, C₄₄ = 143.", "A polycrystal, by Hill's mean: bulk modulus 196 GPa, shear modulus 103 GPa, Young's modulus 264 GPa, Poisson's ratio 0.28.", "With 686 k-points on the coarse mesh in place of 500, the bulk and shear moduli are 192 and 98.7 GPa, and single strains' stiffnesses move by up to 15%.", "Held at the hybrid's lattice and not its own, and with its atoms relaxed, r²SCAN gives a bulk modulus of 200 GPa and a shear modulus of 102 GPa."], "on_the_method": {"caveats": ["The DFT code strained the relaxed crystal in r²SCANh. Its largest moment is 3.45 μB. Its stresses are corrected for a coarse k-mesh by runs of r²SCAN.", "With 686 k-points on the coarse mesh in place of 500, the bulk and shear moduli are 192 and 98.7 GPa, and single strains' stiffnesses move by up to 15%.", "r²SCAN has next to no gap there, so that correction is rough. With unscreened exchange a metal's shear constants may be further off. HSE06 is poor for d metals. In a magnetic alloy or element, r²SCANh has several states of the d orbitals, and one of lower symmetry may lie below this one. In our tests in HSE06 one did in four of eight such metals, by 0.04 to 0.21 eV per atom."]}}, "run_times": {"this_calculation": ["r²SCAN relaxation in a fixed cell for the elastic constants, 3 runs (4 atoms, 21×21×21 k-mesh, spin-polarised, 1 step): 43 to 92 s each on 16 vCPUs, summing to 3.3 min.", "r²SCANh relaxation in a fixed cell for the elastic constants, 3 runs (4 atoms, 500 k-points, spin-polarised, 1 step): 76 s to 2.9 min each on 16 vCPUs (AMD EPYC), summing to 6.3 min.", "r²SCAN single point for the elastic constants, 6 runs (4 atoms, spin-polarised): from 15 s (500 k-points) to 87 s (21×21×21 k-mesh) on 4 vCPUs (Intel Xeon), summing to 4.3 min.", "r²SCAN single point for the elastic constants, 2 runs (4 atoms, 21×21×21 k-mesh, spin-polarised): 54 to 57 s each on 16 vCPUs (AMD EPYC).", "r²SCANh single point for the elastic constants, 2 runs (4 atoms, 686 k-points, spin-polarised): 2.2 to 3.5 min each on 16 vCPUs (AMD EPYC).", "Together these used 4.9 vCPU-hours."]}}